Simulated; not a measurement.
{"formula": "TlAsSe2", "space_group": "P2_1/c", "property": "relaxed structure and ground state", "method": {"name": "LDA", "program": "dft", "in_general": "The crystal is relaxed with density functional theory in a plane-wave PAW code, using LDA, the local density approximation, with spin. DFT starts from a learned potential's guess (PET-MAD or PET-OMat) where that lies near the starting structure, and from the starting structure too where the guess goes far. A few collinear magnetic orders are tried wherever a moment survives, and the relaxation keeps the starting symmetry unless such an order lowers it. All this is at 0 K, for perfectly ordered crystals, without zero-point energy, spin–orbit coupling, a Hubbard U or long-range dispersion forces.", "caveats": ["Spin–orbit coupling, which is left out, may narrow or close this gap. In our tests on 202 insulators with thallium, pooled over methods from PBE and r²SCAN to hybrids and G₀W₀, it took 0.15 eV off the gap in the median, and up to 1.0.", "Its PAW files were made for PBE, and in tests two programs' LDA formation energies typically differed by 0.01 eV per atom, and by 0.02 in oxides."]}, "structure": {"cell": {"a": 6.024, "b": 23.025, "c": 12.3, "beta": 110.22}, "sites": [["Tl", "4e", 0.0407, 0.1752, 0.2661], ["Tl", "4e", 0.1331, 0.5703, 0.6159], ["Tl", "4e", 0.1493, 0.0768, 0.6181], ["Tl", "4e", 0.3271, 0.1758, 1.0004], ["As", "4e", 0.2223, 0.6995, -0.0021], ["As", "4e", 0.4001, 0.6936, 0.7472], ["As", "4e", 0.4141, 0.5533, 0.3659], ["As", "4e", 0.4072, 0.0543, 0.3846], ["Se", "4e", 0.0122, 0.6891, 0.7685], ["Se", "4e", 0.1657, 0.6986, 0.4984], ["Se", "4e", 0.1921, 0.0607, 0.1526], ["Se", "4e", 0.2161, 0.5623, 0.1482], ["Se", "4e", 0.3569, 0.0479, 0.8786], ["Se", "4e", 0.3512, 0.5483, 0.8863], ["Se", "4e", 0.3953, 0.1903, 0.5321], ["Se", "4e", 0.4585, 0.7048, 0.232]], "relaxed_in": "LDA", "starting_structure": "a measured one from the Crystallography Open Database", "before_relaxation": {"space_group": "P2_1/c", "cell": {"a": 6.243, "b": 23.633, "c": 12.356, "beta": 106.66}, "sites": [["Tl", "4e", 0.0498, 0.1782, 0.2779], ["Tl", "4e", 0.1452, 0.5642, 0.6038], ["Tl", "4e", 0.152, 0.0743, 0.6166], ["Tl", "4e", 0.3366, 0.1716, 0.9951], ["As", "4e", 0.2152, 0.7027, 0.0051], ["As", "4e", 0.3765, 0.6894, 0.7474], ["As", "4e", 0.4101, 0.554, 0.3598], ["As", "4e", 0.4202, 0.0562, 0.3914], ["Se", "4e", 0.0105, 0.6903, 0.7627], ["Se", "4e", 0.1473, 0.6957, 0.4812], ["Se", "4e", 0.2256, 0.065, 0.1639], ["Se", "4e", 0.2292, 0.5674, 0.1479], ["Se", "4e", 0.3398, 0.0442, 0.8714], ["Se", "4e", 0.345, 0.5416, 0.885], ["Se", "4e", 0.4364, 0.1938, 0.5487], ["Se", "4e", 0.4432, 0.7148, 0.2196]]}}, "values": {"volume_Å3_per_atom": 25.01, "density_g_per_cm3": 7.26, "formation_energy_eV_per_atom": -0.189, "band_gap_eV": 0.44, "least_direct_gap_eV": 0.52, "magnetic_order": "none"}, "measured": ["Measured at an unlisted temperature: a = 6.243 Å, b = 23.633 Å, c = 12.356 Å and β = 106.66° (Wacker and Kutoglu, Zeitschrift für Kristallographie - New Crystal Structures, 2003; COD 8100311). The relaxed volume is 8.3% smaller. In the measured cell, the relaxed fractional coordinates put every atom within 0.30 Å of its measured place. One As atom's 3 nearest Se in the measured crystal lie at a mean of 2.38 Å, and in the relaxed one the same atoms lie at a mean of 2.46 Å. Either the calculation or the measurement may be at fault, since published coordinates are often much less sure than the cell."], "notes_on_the_results": {"notes": ["Relaxed TlAsSe₂: space group P2_1/c, 64 atoms in the primitive cell, 25.01 Å³ per atom, 7.26 g/cm³", "Neighbours: Tl1 has 7 Se at 3.09 to 3.37 Å and 1 As at 3.54 Å [2 more As at 3.80 to 3.87 Å]. Tl2 and Tl4 have 7 Se at 3.02 to 3.53 Å, 1 As at 3.36 to 3.38 Å and 1 Tl at 3.59 Å [2 more As at 3.89 to 4.01 Å]. Tl3 has 7 Se at 3.07 to 3.35 Å. As1 has 4 Se at 2.37 to 2.74 Å. As2 and As3 have 3 Se at 2.37 to 2.57 Å and 1 Tl at 3.36 to 3.38 Å. As4 has 4 Se at 2.39 to 2.70 Å and 1 Tl at 3.54 Å. Se1 and Se3 have 2 As at 2.44 to 2.70 Å (88 to 89° apart) and 4 Tl at 3.05 to 3.53 Å. Se2 and Se5 have 1 As at 2.37 Å and 4 Tl at 3.02 to 3.34 Å. Se4 and Se7 have 2 As at 2.44 to 2.57 Å (91 to 92° apart) and 3 Tl at 3.12 to 3.37 Å. Se6 and Se8 have 2 As (1 at 2.38 to 2.39 and 1 at 2.69 to 2.74 Å) (92 to 95° apart) and 3 Tl at 3.07 to 3.17 Å.", "DFT ends in this structure both from the starting structure and from a learned potential's guess.", "Formation energy: −0.189 eV per atom, from hcp Tl (space group P6_3/mmc), grey As (space group R-3m) and trigonal Se (space group P3_121).", "Magnetism: no moments survive from a start with parallel spins.", "Band gap (LDA): 0.44 eV, indirect, from a point near k = (0.47, 0, −0.33) to the zone-boundary point k = (0.5, 0, 0). At their nearest, the two edges' k-points lie 0.20 Å⁻¹ apart. The least direct gap is 0.52 eV, at a point near k = (0.47, 0, −0.32). Spin–orbit coupling, which is left out, may narrow or close this gap. In our tests on 202 insulators with thallium, pooled over methods from PBE and r²SCAN to hybrids and G₀W₀, it took 0.15 eV off the gap in the median, and up to 1.0. Here k is in the reciprocal axes of the conventional cell."]}, "run_times": {"this_calculation": ["The learned potential PET-MAD, first guess at the structure, which DFT may not use (64 atoms): 17 s on 4 vCPUs (Intel Xeon).", "LDA single point, 2 runs (64 atoms, 8 k-points, spin-polarised): 37 s to 2.5 min each on 16 vCPUs.", "LDA relaxation, 5 runs (64 atoms): from 53 s (8 k-points, 6 steps) to 2.4 min (18 k-points, 9 steps) on 16 vCPUs, summing to 8.2 min.", "LDA single point with band energies, 2 runs (64 atoms, 16 k-points): 2.1 min (bands at 33 k-points) and 2.3 min (bands at 45 k-points) on 16 vCPUs (Intel Xeon).", "Together these used 4.2 vCPU-hours."]}}